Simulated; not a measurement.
{"property": "formation energy and charge levels of a defect in a 2D semiconductor or insulator", "host": "monolayer PdSe₂ (pentagonal)", "formula": "PdSe2", "defect": "the atoms of CO on a site of Se", "symbol": "CO_Se", "series": ["Groups on a site of Se, in monolayer PdSe₂, with what is put in changing", "Monolayers with CO on the site of an anion, with the host changing"], "method": "Plane-wave PAW DFT in our DFT code, on a free-standing monolayer that repeats only in its plane, with no symmetry and no vibrations. r²SCAN+rVV10 made 93 rough relaxations in a cell of 48 sites at one k-point, from different sites, remade bonds, random moves and net spins, and from the lowest neutral shapes among 120 relaxations in a learned potential. The search had no starts from the learned potential PET-MAD. In 3,051 other cases its starts gave a neutral form over 0.1 eV (4% of a typical gap) below the other first starts' in 1.0%, and such a form of another defect in 2.4%. That test covered only neutral states. r²SCAN+rVV10 relaxed the lowest few at each charge in the main cell of 72 sites at Γ, and HSE06, which has no dispersion here, relaxed the lowest few of those, and each charge's shape at the next. r²SCAN+rVV10 also tried HSE06's lowest. rev-vdW-DF2 relaxed only r²SCAN+rVV10's lowest, or failing that HSE06's. Each of these three functionals has its own lattice, which is held. Forces were brought under 0.025 eV/Å. The charges from −2 to +2 were tried. The screened hybrid is a single point on HSE06's structure. It is r²SCAN with a share of exact exchange that follows the sheet's calculated screening, from 7% at short range to 100% at long range. Spin–orbit coupling is only in the values that name it, which are single points with any moment along the normal. Each listed charge's lowest state in the main cell was tested by our DFT code's search for lower electronic states. A charged cell is corrected to a lone defect by our own form of the dielectric-slab correction (after Komsa and others, Phys. Rev. X 4, 031044), with r²SCAN+rVV10's static polarisabilities and the far atoms' potentials.", "lab_check_and_known_error": "This kind missed its lab check for levels, sites and ionisation energies, and passed it for the type of doping. The levels were measured by tunnelling in Mo and W dichalcogenides on substrates, while these sheets are free, and are themselves uncertain by 0.1 to 0.35 eV. With spin–orbit shifts added, HSE06's one-electron levels missed 21 measured depths by 0.30 eV on average (14% of the gap, against a mark of 10%), mostly by being shallower, and ordered 87% of clearly different pairs rightly. Its charge transition levels missed 12 by 0.29 eV (15%), the screened hybrid's by 0.27 (14%), and both ordered only 55% rightly. HSE06 had the measured type of doping in 24 of 26 cases, and the site, shape or spin in 10 of 14, some of them measured on thicker crystals, and two hosts' ionisation energies missed by 3% on average. Before doubtful measurements were set aside those were 25 of 29, 10 of 15 and, for three hosts, 6%. No formation energy was checked against a measurement. In r²SCAN+rVV10, and mostly in Mo and W dichalcogenides, a cell about twice as large moved formation energies and levels by 0.02 eV on average (under 1% of the mean energy or gap), though a shallow carrier's can move by 0.2. In that functional VASP repeated 49 formation energies to 0.02 eV on average (0.7% of their mean size), and 99 levels to under 0.01 eV (0.3% of the gap). In 59 cases from across this kind, a search with three times the starts found an HSE06 state that was over 0.1 eV lower (4% of a typical gap) at 10 of 195 charges, by up to 0.85 eV, though at none in a Mo or W dichalcogenide.", "definitions": "A defect counts as named while its guests stay near their sites and no other atom leaves its own by most of a bond. Other defects of the same atoms, such as swaps, weren't searched in full. Charge transition levels are thermodynamic, between the lowest shapes and spins found at each charge, and include the weakly screened energy of charging a sheet in vacuum. Of the band gaps, only the screened hybrid's and G₀W₀'s have that energy too, so a level just beyond another method's edge (a negative depth) can be inside a free sheet's gap. The screened hybrid's depths can be a few tenths of an eV too large, as its gap is mostly wider than G₀W₀'s and lacks spin–orbit coupling. A substrate or a dielectric would narrow the gap, and make donors and acceptors shallower. A carrier spreads over the cell if its mean weight on the outer half of the atoms is over 60% of that on all. A charge that is only such a carrier isn't counted, and a method that doesn't hold a charge has no value for its levels. A defect that is positive at mid-gap acts as a donor, and one that is negative as an acceptor, while a neutral one may still be a deep trap. There two charges are given where a level lies within 0.1 eV, and a neutral defect's spread carrier counts as given up. The screening length is 2π times the in-plane polarisability. One-electron levels are Kohn–Sham eigenvalues above that method's valence band, aligned by the far atoms with no charge correction. They're among the ten bands on either side of the last filled one, less those that spread over the cell. Without spin or spin–orbit coupling each holds two electrons. HSE06's solid reservoirs have r²SCAN+rVV10's cells, which are scaled to its own minimum unless they hold layers, chains or molecules. In a limit that is rich in one of the host's elements, the monolayer sets the other's, and no further compound is considered. A method in which the monolayer is unstable against its elements has no such limits. Heights count from the bent sheet, and nearest atoms are in Å from the defect's middle, with z along the normal. Moments are Hirshfeld's. A small v is a vacancy.", "notes": ["HSE06 suits metals poorly, so its formation energies that rest on metallic Pd are less sure, though the levels don't rest on that. In HSE06, r²SCAN+rVV10 and rev-vdW-DF2 that metal has a cohesion of about 3.0, 4.4 and 4.0 eV an atom.", "CO_Se(+1) is counted, in r²SCAN+rVV10 and the runs that start from it, with another shape. There: One C lies 0.95 Å outwards and 1.01 Å sideways from a site of Se, with 1 O at 1.13 Å and 1 Pd at 1.92 Å. From it, that site's other neighbours are 1 Se at 3.19 Å and 1 Pd at 3.48 Å. One O lies 1.88 Å outwards and 0.40 Å sideways from a site of Se, with 1 C at 1.13 Å. Of the host's atoms, these have drawn together: Pd–Se from 3.58 to 2.80 Å. The sheet bends by 0.5 Å across the cell.", "CO_Se(-1) ended with another shape in rev-vdW-DF2 than it started with.", "In HSE06 the level to the charge +2 lies well inside the valence band, and isn't listed.", "In the screened hybrid the charge +1 is stable over less than 0.15 eV, which is within the method's error.", "In HSE06 the charge -1 is stable over less than 0.15 eV, which is within the method's error."], "host_values": {"lattice_constants_Å": {"HSE06": [5.681, 5.846], "r²SCAN+rVV10": [5.642, 5.846], "rev-vdW-DF2": [5.678, 5.882]}, "bonds_in_HSE06_Å": {"Se–Se": [2.37], "Pd–Se": [2.43, 2.44]}, "band_gap_eV": {"HSE06": 2.21, "screened hybrid": 2.8, "r²SCAN+rVV10": 1.61, "rev-vdW-DF2": 1.39, "r²SCAN+rVV10 with spin–orbit coupling": 1.6, "G₀W₀ from r²SCAN, on HSE06's structure": 2.54}, "valence_band_from_the_vacuum_eV": {"HSE06": -5.97, "screened hybrid": -6.3, "r²SCAN+rVV10": -5.61, "rev-vdW-DF2": -5.6, "r²SCAN+rVV10 with spin–orbit coupling": -5.61}, "static_screening_length_in_r²SCAN+rVV10_Å": 28.5, "formation_energy_eV_per_formula_unit": {"HSE06": -1.3, "r²SCAN+rVV10": -0.51, "rev-vdW-DF2": -0.38}}, "formation_energy_when_neutral_eV": {"from graphite, O₂ gas and solid Se (P3_121)": {"HSE06": 0.48, "r²SCAN+rVV10": 0.14, "rev-vdW-DF2": 0.05}, "on the two limits": "They are lower bounds, since a guest's own compounds with the host's elements may form first, which can raise them by several eV.", "Se-rich, with C from graphite and O from O₂ gas": {"HSE06": 0.48, "r²SCAN+rVV10": 0.14, "rev-vdW-DF2": 0.05}, "Pd-rich, with C from graphite and O from O₂ gas": {"HSE06": -0.17, "r²SCAN+rVV10": -0.11, "rev-vdW-DF2": -0.14}}, "charge_with_the_Fermi_level_at_mid_gap": {"HSE06": "0", "screened hybrid": "0", "r²SCAN+rVV10": "0", "rev-vdW-DF2": "0"}, "charges_stable_within_the_gap": {"HSE06": [0, -1], "screened hybrid": [1, 0, -1]}, "charge_transition_levels": [{"transition": "(+1/0)", "caution": "Some of these results are doubtful; see the notes after them.", "from_the_vacuum_eV": {"HSE06": -6.29, "screened hybrid": -6.24, "r²SCAN+rVV10": -6.13, "rev-vdW-DF2": -6.04, "r²SCAN+rVV10 with spin–orbit coupling": -6.12}, "above_the_valence_band_eV": {"HSE06": -0.31, "screened hybrid": 0.06, "r²SCAN+rVV10": -0.52, "rev-vdW-DF2": -0.45, "r²SCAN+rVV10 with spin–orbit coupling": -0.52}, "below_the_conduction_band_eV": {"HSE06": 2.52, "screened hybrid": 2.74, "r²SCAN+rVV10": 2.13, "rev-vdW-DF2": 1.84, "r²SCAN+rVV10 with spin–orbit coupling": 2.12}, "notes_on_the_results": {"caution": ["At the charge +1, r²SCAN+rVV10 has another shape or spin than HSE06, and rev-vdW-DF2 starts from that. At the charge +1 the carrier is lower when spread over the cell in r²SCAN+rVV10, where a higher state that holds it is counted."]}}, {"transition": "(0/-1)", "from_the_vacuum_eV": {"HSE06": -3.84, "screened hybrid": -3.83, "r²SCAN+rVV10": -3.8, "rev-vdW-DF2": -3.97, "r²SCAN+rVV10 with spin–orbit coupling": -3.8}, "above_the_valence_band_eV": {"HSE06": 2.14, "screened hybrid": 2.47, "r²SCAN+rVV10": 1.81, "rev-vdW-DF2": 1.62, "r²SCAN+rVV10 with spin–orbit coupling": 1.81}, "below_the_conduction_band_eV": {"HSE06": 0.08, "screened hybrid": 0.34, "r²SCAN+rVV10": -0.2, "rev-vdW-DF2": -0.23, "r²SCAN+rVV10 with spin–orbit coupling": -0.2}}, {"transition": "(-1/-2)", "from_the_vacuum_eV": {"HSE06": -3.13, "screened hybrid": -3.3, "r²SCAN+rVV10": -3.35, "rev-vdW-DF2": -3.53, "r²SCAN+rVV10 with spin–orbit coupling": -3.36}, "above_the_valence_band_eV": {"HSE06": 2.85, "screened hybrid": 3.0, "r²SCAN+rVV10": 2.26, "rev-vdW-DF2": 2.07, "r²SCAN+rVV10 with spin–orbit coupling": 2.25}, "below_the_conduction_band_eV": {"HSE06": -0.63, "screened hybrid": -0.19, "r²SCAN+rVV10": -0.65, "rev-vdW-DF2": -0.68, "r²SCAN+rVV10 with spin–orbit coupling": -0.64}}], "agreement_of_the_methods": "HSE06, r²SCAN+rVV10 and rev-vdW-DF2 agree on the sign of the formation energy from the elements, and span 0.43 eV, or 90% of the largest. HSE06, screened hybrid, r²SCAN+rVV10 and rev-vdW-DF2 agree on its charge at mid-gap. From the vacuum, the 4 functionals' (+1/0) levels span 0.25 eV, or 11% of HSE06's gap. From the vacuum, the 4 functionals' (0/-1) levels span 0.17 eV, or 8% of HSE06's gap. From the vacuum, the 4 functionals' (-1/-2) levels span 0.40 eV, or 18% of HSE06's gap.", "states": [{"charge": 1, "method": "HSE06", "net_spin_μB": 1, "structure": "One C lies 0.37 Å inwards and 0.41 Å sideways from a site of Se, with 1 O at 1.20 Å, 1 Pd at 1.99 Å and 1 Se at 2.02 Å. From it, that site's other neighbours are 1 Pd at 2.83 Å. One O lies 0.41 Å outwards and 0.50 Å sideways from a site of Se, with 1 C at 1.20 Å and 1 Pd at 2.15 Å. The sheet bends by 0.2 Å across the cell.", "largest_moments_μB": ["Se 0.11", "Se 0.10", "Se 0.05"], "Bader_charges_e": ["C +0.81", "O -1.20"], "one_electron_levels_in_the_gap_eV": {"HSE06": ["1.99: up, empty, 50% on Se, 43% on Pd, 5% on C", "0.17: down, empty, 70% on Se, 27% on Pd", "2.00: down, empty, 50% on Se, 42% on Pd, 5% on C"], "r²SCAN+rVV10 with spin–orbit coupling": ["0.12: empty", "1.08: empty", "1.11: empty", "1.51 (×2): empty"]}, "charge_correction_eV": 0.6, "nearest_atoms": ["C 0.20 0.41 0.46", "O -0.20 -0.41 1.25", "Pd 2.10 0.83 0.02", "Se -1.16 1.42 -0.65", "Pd -0.70 -2.27 0.31", "Se 1.58 3.07 0.76", "Se 1.59 -2.93 0.90", "Se 2.71 -1.48 -0.58", "Se -2.87 -1.55 -0.55", "Pd -0.61 3.71 -0.05", "Pd -3.40 0.72 0.11"], "next_states_found": [{"higher_by_eV": {"HSE06": 0.03}, "net_spin_μB": 1, "structure": "One C lies 1.02 Å outwards and 1.10 Å sideways from a site of Se, with 1 O at 1.13 Å and 1 Pd at 1.93 Å. From it, that site's other neighbours are 1 Se at 3.21 Å and 1 Pd at 3.61 Å. One O lies 1.96 Å outwards and 0.50 Å sideways from a site of Se, with 1 C at 1.13 Å. Of the host's atoms, these have drawn together: Pd–Se from 3.60 to 2.96 Å. The sheet bends by 0.5 Å across the cell."}]}, {"charge": 0, "method": "HSE06", "net_spin_μB": 0, "structure": "One C lies 0.35 Å inwards and 0.40 Å sideways from a site of Se, with 1 O at 1.21 Å, 1 Pd at 1.99 Å and 1 Se at 2.03 Å. From it, that site's other neighbours are 1 Pd at 2.82 Å. One O lies 0.42 Å outwards and 0.52 Å sideways from a site of Se, with 1 C at 1.21 Å and 1 Pd at 2.16 Å. The sheet bends by 0.2 Å across the cell.", "Bader_charges_e": ["C +0.81", "O -1.21"], "one_electron_levels_in_the_gap_eV": {"HSE06": ["2.07: empty, 50% on Se, 43% on Pd, 5% on C"], "r²SCAN+rVV10 with spin–orbit coupling": ["1.42 (×2): empty"]}, "nearest_atoms": ["C 0.20 0.41 0.50", "O -0.20 -0.41 1.30", "Pd 2.09 0.85 0.07", "Se -1.16 1.43 -0.59", "Pd -0.69 -2.26 0.30", "Se 1.57 3.09 0.81", "Se 1.57 -2.91 0.96", "Se 2.69 -1.47 -0.57", "Se -2.86 -1.51 -0.56", "Pd -0.62 3.72 0.01", "Pd -3.42 0.74 0.12"], "next_states_found": [{"higher_by_eV": {"HSE06": 0.1}, "net_spin_μB": 0, "structure": "One C lies 0.36 Å inwards and 0.34 Å sideways from a site of Se, with 1 O at 1.21 Å, 1 Pd at 2.01 Å and 1 Se at 2.03 Å. From it, that site's other neighbours are 1 Pd at 2.77 Å. One O lies 0.46 Å outwards and 0.57 Å sideways from a site of Se, with 1 C at 1.21 Å and 1 Pd at 2.16 Å."}, {"higher_by_eV": {"HSE06": 0.27}, "net_spin_μB": 0, "structure": "One C lies 0.95 Å outwards and 1.00 Å sideways from a site of Se, with 1 O at 1.13 Å and 1 Pd at 1.93 Å. From it, that site's other neighbours are 1 Se at 3.23 Å and 1 Pd at 3.46 Å. One O lies 1.90 Å outwards and 0.45 Å sideways from a site of Se, with 1 C at 1.13 Å. Of the host's atoms, these have drawn together: Pd–Se from 3.60 to 2.78 Å. The sheet bends by 0.4 Å across the cell."}]}, {"charge": -1, "method": "HSE06", "net_spin_μB": 1, "structure": "One C lies 0.08 Å outwards and 0.51 Å sideways from a site of Se, with 1 O at 1.17 Å, 1 Pd at 2.00 Å and 1 Se at 2.17 Å. From it, that site's other neighbours are 1 Pd at 3.08 Å. One O lies 1.08 Å outwards and 0.12 Å sideways from a site of Se, with 1 C at 1.17 Å. The sheet bends by 0.2 Å across the cell.", "largest_moments_μB": ["Pd 0.52", "Se 0.14", "Se 0.06", "Se 0.06"], "Bader_charges_e": ["C +0.96", "O -1.21"], "one_electron_levels_in_the_gap_eV": {"HSE06": ["0.09: up, filled, 70% on Se, 29% on Pd", "0.13: up, filled, 61% on Se, 26% on Pd, 7% on O, 6% on C", "1.10: up, filled, 54% on Se, 42% on Pd", "0.02: down, filled, 59% on Se, 30% on Pd, 6% on O", "0.14 (×2): down, filled, 66% on Se, 30% on Pd"], "r²SCAN+rVV10 with spin–orbit coupling": ["0.01: filled", "0.06: filled", "0.10 (×3): filled", "1.18: filled", "1.60: empty"]}, "charge_correction_eV": 0.68, "nearest_atoms": ["C 0.20 0.25 0.95", "O -0.20 -0.25 1.93", "Pd 2.03 0.64 0.25", "Se -1.22 1.18 -0.41", "Pd -0.79 -2.49 -0.07", "Se 1.49 2.89 0.95", "Se 1.38 -3.11 0.88", "Se 2.63 -1.65 -0.49", "Pd -0.72 3.49 0.15", "Pd -3.53 0.54 0.12", "Se -2.94 -1.60 -0.82"], "next_states_found": [{"higher_by_eV": {"HSE06": 0.22}, "net_spin_μB": 1, "structure": "One C lies 0.19 Å outwards and 0.44 Å sideways from a site of Se, with 1 O at 1.16 Å and 2 Pd at 2.05 and 2.25 Å. From it, that site's other neighbours are 1 Se at 2.90 Å. One O lies 1.28 Å outwards and 0.06 Å sideways from a site of Se, with 1 C at 1.16 Å. The sheet bends by 0.2 Å across the cell."}]}, {"charge": -2, "method": "HSE06", "net_spin_μB": 0, "structure": "One C lies 0.17 Å outwards and 0.45 Å sideways from a site of Se, with 1 O at 1.17 Å and 2 Pd at 2.05 and 2.07 Å. From it, that site's other neighbours are 1 Se at 3.29 Å. One O lies 1.22 Å outwards and 0.18 Å sideways from a site of Se, with 1 C at 1.17 Å. Around a taken site of Se, Pd–Pd has closed from 4.08 to 3.58 Å. The sheet bends by 0.3 Å across the cell.", "Bader_charges_e": ["C +0.93", "O -1.21"], "one_electron_levels_in_the_gap_eV": {"HSE06": ["0.07: filled, 69% on Se, 31% on Pd", "0.17: filled, 63% on Se, 36% on Pd", "0.21: filled, 70% on Se, 30% on Pd", "1.04: filled, 78% on Se, 19% on Pd", "1.15: filled, 43% on Se, 35% on Pd, 12% on O, 9% on C"], "r²SCAN+rVV10 with spin–orbit coupling": ["0.06 (×2): filled", "0.17 (×4): filled", "0.91 (×2): filled", "0.97 (×2): filled"]}, "charge_correction_eV": 2.74, "nearest_atoms": ["C 0.19 -0.23 0.93", "O -0.19 0.23 1.93", "Pd -0.55 -2.04 0.30", "Pd 1.88 0.57 0.05", "Se -1.56 1.56 -1.21", "Se 1.61 -2.93 1.04", "Se 1.19 2.86 0.63", "Se 2.67 -1.63 -0.61", "Se -2.72 -1.33 -0.64", "Pd -3.61 0.84 -0.11"], "next_states_found": [{"higher_by_eV": {"HSE06": 0.45}, "net_spin_μB": 0, "structure": "One C lies 0.21 Å outwards and 0.51 Å sideways from a site of Se, with 1 O at 1.16 Å, 1 Pd at 2.00 Å and 1 Se at 2.20 Å. From it, that site's other neighbours are 1 Pd at 3.31 Å. One O lies 1.28 Å outwards and 0.08 Å sideways from a site of Se, with 1 C at 1.16 Å. The sheet bends by 0.5 Å across the cell."}]}], "lowest_neutral_shapes_of_the_search": [{"method": "r²SCAN+rVV10, roughly, in the small cell", "above_the_lowest_eV": 0.0, "net_spin_μB": 0, "structure": "One C lies 0.37 Å inwards and 0.39 Å sideways from a site of Se, with 1 O at 1.21 Å, 1 Pd at 1.99 Å and 1 Se at 2.06 Å. From it, that site's other neighbours are 1 Pd at 2.78 Å. One O lies 0.43 Å outwards and 0.51 Å sideways from a site of Se, with 1 C at 1.21 Å and 1 Pd at 2.17 Å. The sheet bends by 0.2 Å across the cell."}, {"method": "r²SCAN+rVV10, roughly, in the small cell", "above_the_lowest_eV": 0.1, "net_spin_μB": 0, "structure": "One C lies 0.36 Å inwards and 0.31 Å sideways from a site of Se, with 1 O at 1.22 Å, 1 Pd at 2.01 Å and 1 Se at 2.07 Å. From it, that site's other neighbours are 1 Pd at 2.72 Å. One O lies 0.50 Å outwards and 0.59 Å sideways from a site of Se, with 1 C at 1.22 Å and 1 Pd at 2.18 Å."}, {"method": "r²SCAN+rVV10, roughly, in the small cell", "above_the_lowest_eV": 0.26, "net_spin_μB": 0, "structure": "One C lies 0.89 Å outwards and 0.96 Å sideways from a site of Se, with 1 O at 1.14 Å and 1 Pd at 1.92 Å. From it, that site's other neighbours are 1 Se at 3.22 Å and 1 Pd at 3.39 Å. One O lies 1.85 Å outwards and 0.38 Å sideways from a site of Se, with 1 C at 1.14 Å. Of the host's atoms, these have drawn together: Pd–Se from 3.58 to 2.77 Å. The sheet bends by 0.4 Å across the cell."}, {"method": "r²SCAN+rVV10, roughly, in the small cell", "above_the_lowest_eV": 1.25, "net_spin_μB": 0, "structure": "One Se lies 0.22 Å outwards and 0.96 Å sideways from a site of Se, with 1 C at 2.03 Å and 2 Pd at 2.49 and 2.58 Å. From it, that site's other neighbours are 1 Pd at 3.50 Å. One C lies 0.45 Å from the sheet's middle plane, with 1 O at 1.22 Å, 1 Se at 2.03 Å and 1 Pd at 2.04 Å. One O lies 0.50 Å outwards and 0.73 Å sideways from a site of Se, with 1 C at 1.22 Å and 1 Pd at 2.23 Å. From it, that site's other neighbours are 1 Pd at 3.65 Å. Those two sites are 2.39 Å apart. The sheet bends by 0.6 Å across the cell."}], "run_times": ["r²SCAN+rVV10 single point in our DFT code (48 atoms): 26 s on 4 vCPUs (AMD EPYC).", "r²SCAN+rVV10 rough relaxations of the search, up to eight in turn, in our DFT code, 18 runs (49 atoms): 71 to 2,571 s each on 4 vCPUs (AMD EPYC 9755).", "relaxations with a learned potential, and not DFT (49 atoms): 7 s on one shared H100.", "r²SCAN+rVV10 single point in our DFT code, 6 runs (72 to 73 atoms): 35 to 182 s each on 16 vCPUs (AMD EPYC, AMD EPYC 9755).", "r²SCAN+rVV10 relaxation in our DFT code, 12 runs (73 atoms): 129 to 447 s each on 16 vCPUs (AMD EPYC 9755, Intel Xeon 6975P-C, Intel Xeon Platinum 8488C).", "HSE06 single point in our DFT code (72 atoms): 16 s on one H100.", "HSE06 relaxation in our DFT code, 15 runs (73 atoms): 14 to 46 s each on one H100.", "HSE06 search for a lower electronic state in our DFT code, 6 runs (73 atoms): 45 to 91 s each on one H100.", "screened hybrid single point in our DFT code (72 atoms): 30 s on one H200.", "screened hybrid single point with a search for a lower electronic state in our DFT code, 5 runs (73 atoms): 49 to 129 s each on one H100.", "rev-vdW-DF2 single point in our DFT code (72 atoms): 33 s on 16 vCPUs (AMD EPYC).", "rev-vdW-DF2 relaxation with a search for a lower electronic state in our DFT code, 5 runs (73 atoms): 121 to 585 s each on 16 vCPUs (AMD EPYC 9755, Intel Xeon 6975P-C).", "r²SCAN+rVV10 search for a lower electronic state in our DFT code, 6 runs (73 atoms): 327 to 437 s each on 16 vCPUs (AMD EPYC 9755, Intel Xeon 6975P-C).", "r²SCAN+rVV10 spin–orbit single point in our DFT code (72 atoms): 17 s on one H100.", "r²SCAN+rVV10 spin–orbit single point with a search for a lower electronic state in our DFT code, 4 runs (73 atoms): 24 to 39 s each on one H100."]}